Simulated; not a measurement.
{"formula": "C13H13OP", "space_group": "Pc", "property": "relaxed structure and formation energy", "method": {"name": "r²SCAN+rVV10", "program": "dft", "known_error": "On molecular and organic crystals with hydrogen in our tests, none with a Hubbard U, it put 14 formation energies 0.1 eV per atom below their measured enthalpies, and made volumes 5% too small, on average. Its competing phases and elements may have used any of our builds. Put on one zero, their energies agreed within 0.13 meV per atom in nine of ten, but about one magnetic run in fifty ended in another state."}, "notes": ["The hull is built from a list of measured and predicted phases of these elements, in the same method. Most of those were relaxed by a learned potential and then loosely by DFT, which in a few left the potential's cell as it was.", "The formation energy leaves out zero-point energy, which matters with so much hydrogen.", "The cohesive energy is relative to free atoms, and not to free molecules.", "An organic compound can lie far above the hull and still keep, since its bonds change only over high barriers.", "The groups are judged by their atoms' distances, and leave out bonds to metals.", "A label such as C1 counts that element's sites, in the structure's order.", "The formation energy is relative to graphite, H₂ molecules, black P (measured enthalpies usually start from red P or else from white P, which lies higher) and O₂ molecules.", "Our list of phases has no other structure of this formula, so none was compared.", "In a crystal of molecules, the gap in r²SCAN+rVV10 was typically 35 to 45% narrower than by G₀W₀ in our tests."], "values": {"formation_energy_eV_per_atom": -0.121, "energy_above_hull_meV_per_atom": 141, "cohesive_energy_eV_per_atom": 5.01, "band_gap_eV": 3.86, "gap_is_direct": false, "least_direct_gap_eV": 3.9, "density_g_per_cm3": 1.37, "volume_Å3_per_atom": 9.36, "magnetic_order": "none", "covalent_groups_of_non_metals_per_formula_unit": {"C13H13OP": 1}, "dimensions_of_bonding": 0, "is_polar": true, "nearest_neighbours_Å": {"C–H": 1.08, "C–C": 1.39, "H–P": 1.42, "P–O": 1.5}, "neighbours": {"C1, C2, C3, C4, C5, C6, C7, C8, C12 and C13": "1 H at 1.08 to 1.09 Å and 2 C at 1.39 to 1.40 Å (C–C–C 119 to 121°)", "C9": "3 C (2 at 1.40 and 1 at 1.50 Å)", "C10": "2 H at 1.10 Å (109° apart), 1 C at 1.50 Å and 1 P at 1.81 Å (C–C–P 111°)", "C11": "2 C at 1.40 Å (120° apart) and 1 P at 1.80 Å", "H1, H2, H3, H4, H5, H6, H7, H8, H9, H10, H12 and H13": "1 C at 1.08 to 1.10 Å", "H11": "1 P at 1.42 Å", "P": "1 H at 1.42 Å, 1 O at 1.50 Å and 2 C at 1.80 and 1.81 Å", "O": "1 P at 1.50 Å"}, "lowest_mixture_of_other_formulas": [{"formula": "CH4", "space_group": "I-43m", "share_of_atoms": 0.402, "formation_energy_eV_per_atom": -0.258, "structure_is_from": "the Materials Project"}, {"formula": "C", "share_of_atoms": 0.336}, {"formula": "C4H12P2O3", "space_group": "C2/c", "share_of_atoms": 0.25, "formation_energy_eV_per_atom": -0.635, "structure_is_from": "OQMD"}, {"formula": "P", "share_of_atoms": 0.012}], "energy_above_that_mixture_meV_per_atom": 141}, "structure": {"cell": {"a": 12.771, "b": 5.603, "c": 7.744, "beta": 108.87}, "sites": [["C", "2a", 0, 0.02, 0], ["C", "2a", 0.0185, 0.4025, 0.8701], ["C", "2a", 0.0638, 0.1846, 0.9437], ["C", "2a", 0.278, 0.2756, 0.6867], ["C", "2a", 0.3302, 0.446, 0.6124], ["C", "2a", 0.335, 0.0709, 0.7664], ["C", "2a", 0.4392, 0.414, 0.6188], ["C", "2a", 0.4441, 0.0386, 0.7725], ["C", "2a", 0.4974, 0.21, 0.7], ["C", "2a", 0.6164, 0.1774, 0.7138], ["C", "2a", 0.8454, 0.2899, 0.9105], ["C", "2a", 0.8908, 0.0709, 0.9834], ["C", "2a", 0.9093, 0.4552, 0.8541], ["H", "2a", 0.035, 0.1497, 0.5565], ["H", "2a", 0.0677, 0.4681, 0.3256], ["H", "2a", 0.1488, 0.1404, 0.9569], ["H", "2a", 0.1934, 0.3046, 0.6833], ["H", "2a", 0.2867, 0.3939, 0.0505], ["H", "2a", 0.2955, 0.0642, 0.3249], ["H", "2a", 0.4793, 0.4516, 0.0609], ["H", "2a", 0.4882, 0.1225, 0.3318], ["H", "2a", 0.6326, 0.2276, 0.5878], ["H", "2a", 0.6435, -0.0069, 0.7493], ["H", "2a", 0.6919, 0.2747, 0.0528], ["H", "2a", 0.8412, 0.0597, 0.5263], ["H", "2a", 0.8737, 0.3739, 0.3004], ["P", "2a", 0.7051, 0.3661, 0.8906], ["O", "2a", 0.6828, 0.3721, 0.3656]], "relaxed_in": "r²SCAN+rVV10", "before_relaxation": {"source": "a measured one from the Crystallography Open Database", "space_group": "Pc", "cell": {"a": 12.817, "b": 5.713, "c": 8.074, "beta": 106.15}, "sites": [["C", "2a", 0, 0.0363, 0], ["C", "2a", 0.0225, 0.4007, 0.8697], ["C", "2a", 0.0655, 0.1935, 0.9471], ["C", "2a", 0.2881, 0.2657, 0.6723], ["C", "2a", 0.3408, 0.4303, 0.5983], ["C", "2a", 0.3451, 0.0738, 0.7546], ["C", "2a", 0.4495, 0.4025, 0.609], ["C", "2a", 0.4534, 0.046, 0.7644], ["C", "2a", 0.5071, 0.2111, 0.6921], ["C", "2a", 0.6268, 0.1807, 0.7092], ["C", "2a", 0.8472, 0.2936, 0.9001], ["C", "2a", 0.8919, 0.0856, 0.9772], ["C", "2a", 0.913, 0.4522, 0.8467], ["H", "2a", 0.029, 0.1038, 0.5514], ["H", "2a", 0.0666, 0.4939, 0.3329], ["H", "2a", 0.1387, 0.1602, 0.9636], ["H", "2a", 0.2152, 0.2843, 0.6667], ["H", "2a", 0.303, 0.4407, 0.0415], ["H", "2a", 0.31, 0.0377, 0.3038], ["H", "2a", 0.4845, 0.4861, 0.0596], ["H", "2a", 0.4909, 0.0843, 0.3199], ["H", "2a", 0.6409, 0.2173, 0.6001], ["H", "2a", 0.6473, 0.019, 0.7372], ["H", "2a", 0.6848, 0.31, 0.025], ["H", "2a", 0.8483, 0.0213, 0.5137], ["H", "2a", 0.8842, 0.4074, 0.2955], ["P", "2a", 0.7075, 0.3683, 0.8746], ["O", "2a", 0.6865, 0.3776, 0.3481]]}}, "measured": ["Measured at 293 K: a = 12.817 Å, b = 5.713 Å, c = 8.074 Å and β = 106.15° (Kruszynski et al., Acta Crystallographica E, 2002; COD 2201020). The relaxed volume is 7.7% smaller. In the measured cell, the relaxed fractional coordinates put every atom but H within 0.15 Å of its measured place, and every H within 0.31 Å. A measured place of H is often rough, above all where it was found with X-rays, which hardly see H and put it too near the atom that it is bonded to."], "notes_on_the_results": {"notes": ["DFT reaches this structure both by itself and after a learned potential has taken the relaxation's first steps. No distortion of lower symmetry was looked for, except any that an order of spins or orbitals brings, so the crystal may be unstable against one.", "Its volume ends 8% smaller than in the measured structure from which it began. The calculation leaves out thermal and zero-point expansion.", "The strongest bonds, judged by their lengths, form separate C₁₃H₁₃PO groups, and the shortest contact between those is H–H at 2.13 Å. Between atoms other than H it is C–O at 3.26 Å.", "No moments survive from a start with parallel spins.", "The band gap is indirect, from a point near k = (0.39, 0.5, −0.44) to the zone-boundary point k = (0.5, 0, 0). The least direct gap lies at the zone-boundary point k = (0.5, 0, 0). Here k is in the reciprocal axes of the conventional cell."]}, "run_times": {"relaxation_and_ground_state": ["The learned potential PET-MAD, first guess at the structure, which DFT may not use (56 atoms): 42 s on 4 vCPUs (AMD EPYC).", "r²SCAN+rVV10 single point, 2 runs (56 atoms, 18 k-points, spin-polarised): 15 to 17 s each on 16 vCPUs (AMD EPYC).", "r²SCAN+rVV10 relaxation, 4 runs (56 atoms): from 13 s (18 k-points, 2 steps) to 27 s (18 k-points, 13 steps) on 16 vCPUs (AMD EPYC), summing to 79 s.", "r²SCAN+rVV10 single point with band energies, 4 runs (56 atoms, 18 k-points): from 12 s (bands at 22 k-points) to 18 s (bands at 37 k-points) on 16 vCPUs (AMD EPYC), summing to 57 s.", "Together these used 48 vCPU-minutes."]}}